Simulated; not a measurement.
{"formula": "CoNiPd4", "space_group": "C2/m", "property": "relaxed structure and formation energy", "method": {"name": "r²SCAN", "program": "dft", "known_error": "On magnetic metals in our tests, it missed measured formation enthalpies by 0.08 eV per atom and volumes by 2% on average. Its competing phases and elements may have used any of our builds. Put on one zero, their energies agreed within 0.13 meV per atom in nine of ten, but about one magnetic run in fifty ended in another state."}, "notes": ["A learned potential took the relaxation's first steps, and DFT finished it. No distortion of lower symmetry was looked for, except any that an order of spins or orbitals brings, so the crystal may be unstable against one.", "The hull is built from a list of measured and predicted phases of these elements, in the same method. Most of those were relaxed by a learned potential and then loosely by DFT, which in a few left the potential's cell as it was.", "In our tests the cohesive energies of 22 transition metals missed by 0.4 eV per atom on average, and a compound carries its elements' errors in proportion.", "The states at the Fermi level are averaged over about 0.1 eV.", "A label such as Pd1 counts that element's sites, in the structure's order.", "The formation energy is relative to ferromagnetic fcc Co (lower in r²SCAN than its usual form), ferromagnetic fcc Ni and fcc Pd (ferromagnetic in r²SCAN, unlike the real metal; the moments lower that metal by about 10 meV per Pd atom).", "r²SCAN puts the magnetic metals Cr, Fe and Co too low in energy beside many of their compounds, so one that has been made can seem unstable, most of all where that element is among its competing phases. In our tests, the formation energies of CoSb, Co₂P, Zr₂Co, HfCo₂, FeGe, FeSi and Cr₃Si lay about 0.1 to 0.2 eV per atom above measured ones, but those of Pt's alloys with Cr or Fe (CrPt₃, FePt, FePt₃ and Fe₃Pt) lay about as far below.", "r²SCAN can give a metal moments that are too large, or that the real one lacks, and can choose the wrong order."], "values": {"formation_energy_eV_per_atom": 0.006, "energy_above_hull_meV_per_atom": 32, "cohesive_energy_eV_per_atom": 4.29, "band_gap_eV": 0.0, "states_at_fermi_level_per_eV_per_atom": 0.62, "unenhanced_sommerfeld_coefficient_mJ_per_K2_per_mol_of_atoms": 1.47, "density_g_per_cm3": 10.83, "volume_Å3_per_atom": 13.89, "magnetic_order": "antiferromagnetic", "kind_of_order_is_decided_in_this_method": true, "net_moment_μB_per_formula_unit": 0.0, "dimensions_of_bonding": 3, "is_polar": false, "nearest_neighbours_Å": {"Ni–Pd": 2.58, "Co–Pd": 2.59}, "neighbours": {"Co": "6 Pd at 2.59 Å, 4 Ni at 2.73 Å and 2 Co at 2.73 Å [cuboctahedron]", "Ni": "6 Pd (2 at 2.58 and 4 at 2.59 Å), 4 Co at 2.73 Å and 2 Ni at 2.73 Å [cuboctahedron]", "Pd1": "1 Co at 2.59 Å, 2 Ni at 2.59 Å and 9 Pd at 2.72 to 2.83 Å [cuboctahedron]", "Pd2": "1 Ni at 2.58 Å, 2 Co at 2.59 Å and 9 Pd at 2.72 to 2.84 Å [cuboctahedron]"}, "lowest_mixture_of_other_formulas": [{"formula": "Co2NiPd6", "space_group": "Fmmm", "share_of_atoms": 0.667, "formation_energy_eV_per_atom": -0.027, "structure_is_by_analogy": true}, {"formula": "NiPd3", "space_group": "P4/mmm", "share_of_atoms": 0.296, "formation_energy_eV_per_atom": -0.023, "structure_is_by_analogy": true}, {"formula": "CoNi", "space_group": "Pmma", "share_of_atoms": 0.037, "formation_energy_eV_per_atom": -0.024, "structure_is_from": "our own calculations"}], "energy_above_that_mixture_meV_per_atom": 32}, "structure": {"cell": {"a": 13.741, "b": 2.729, "c": 4.727, "beta": 109.98}, "sites": [["Co", "2a", 0, 0, 0], ["Ni", "2d", 0, 0.5, 0.5], ["Pd", "4i", 0.1591, 0, 0.8252], ["Pd", "4i", 0.3414, 0, 0.6736]], "relaxed_in": "r²SCAN", "before_relaxation": {"source": "a calculated one from the Alexandria database", "space_group": "C2/m", "cell": {"a": 13.898, "b": 2.737, "c": 4.753, "beta": 109.89}, "sites": [["Co", "2a", 0, 0, 0], ["Ni", "2d", 0, 0.5, 0.5], ["Pd", "4i", 0.1597, 0, 0.8274], ["Pd", "4i", 0.3409, 0, 0.6738]]}}, "notes_on_the_results": {"notes": ["Another structure of this formula, one built by analogy with a form of NiPd₄Al, in space group Cmmm, lies 29 meV per atom below the crystal. That structure has a formation energy of −0.022 eV per atom and 13.7 Å³ per atom, and is listed with 6 atoms in its primitive cell. On its own mesh of k-points, that structure's gap is zero in r²SCAN."]}, "run_times": {"relaxation_and_ground_state": ["The learned potential PET-OMat, first guess at the structure, which DFT may not use (6 atoms): 8 s on 4 vCPUs (Intel Xeon).", "r²SCAN single point, 2 runs (6 atoms, spin-polarised): 2.6 min (588 k-points, light settings) and 4.4 min (135 k-points) on 4 vCPUs (Intel Xeon).", "r²SCAN single point, 10 runs (spin-polarised): from 26 s (12 atoms, 288 k-points, light settings) to 5.6 min (24 atoms, 324 k-points) on 16 vCPUs, summing to 20 min.", "r²SCAN relaxation, 4 runs (spin-polarised, 5 steps): from 2.7 min (6 atoms, 1,188 k-points) to 16 min (24 atoms, 324 k-points) on 16 vCPUs, summing to 35 min.", "r²SCAN single point (6 atoms, 588 k-points, light settings): 23 s on 4 vCPUs (Intel Xeon).", "r²SCAN single point, 7 runs (spin-polarised): from 35 s (12 atoms, 288 k-points, light settings) to 2.1 min (24 atoms, 160 k-points, light settings) on 16 vCPUs (Intel Xeon), summing to 7.8 min.", "r²SCAN relaxation, 2 runs (12 atoms, spin-polarised): 37 s (224 k-points, 4 steps) and 3.1 min (240 k-points, 5 steps) on 16 vCPUs (Intel Xeon).", "r²SCAN single point with band energies (12 atoms, 648 k-points, bands at 360 k-points, spin-polarised): 1.9 min on 16 vCPUs (Intel Xeon).", "Together these used 19 vCPU-hours."]}}